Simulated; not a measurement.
{"fragment": "Al(N(CH3)2)(Me-amd)", "formula": "AlC6H15N3", "abbreviations": {"Me-amd": "N,N'-dimethylacetamidinate, C4H9N2"}, "face": "θ-CuAl₂(001)", "about": "Part of a network of reactions for the thermal atomic layer deposition of CuAl2 on itself. The slab was cut from the crystal at rev-vdW-DF2's lattice (a = 6.044, c = 4.870 Å), and is 7.1 Å thick, with its lowest 55% of atoms held and Al outermost. In rev-vdW-DF2 it had the lowest surface energy of 29 endings of 9 low-index faces that aren't polar, each in its smallest cell, at chemical potentials midway between those of the film's equilibria with its two neighbouring solids. In rev-vdW-DF2's tests of this slab with Cl, CO and an adatom, a finer k-mesh than the energies' moved an energy of adsorption by up to 0.07 eV (5.8%), a wider cell (where the site was the same) by 0.02 eV (1.8%), and more held layers by 0.10 eV (8.0%), where the percentages are of those energies' mean size. The film is taken to be this form of the crystal, though it may grow in another, or be amorphous.", "method": "Plane-wave PAW DFT. rev-vdW-DF2 made the structures and vibrations, from starts that learned potentials proposed, and r²SCAN+rVV10, optB88-vdW and RPBE are single points on those structures. optB88-vdW is close kin to rev-vdW-DF2, so their agreement shows little, and RPBE has no dispersion, so it binds large fragments too weakly. A star marks what is adsorbed. Each fragment is alone in its cell on a clean face, where a film that grows is crowded and rough. Energies are electronic, with no zero-point energy unless they say so. The slab is Al80Cu30, with its lowest 60 atoms held, in a cell of 1.83 nm² by 25 Å, with a dipole correction. Its k-mesh is 2×2 shifted for structures and 3×3 for energies, which are extrapolated from a Gaussian smearing of 0.2 eV. Each energy had a search for lower electronic states. rev-vdW-DF2's also tested for a magnet, and the other methods have spin only where it found one. Free molecules and solids were relaxed in rev-vdW-DF2 too, in cells and meshes of their own, and each method has one cutoff for them and the slab. Atoms count as bonded within 1.22 times the sum of their covalent radii plus 0.1 Å, and hollows of different stacking aren't told apart. Wavenumbers are with the slab held still, so by the reduced mass the stretch of a bond to one of its atoms is too low, by up to about half where that atom is much the lighter.", "search": "The learned potential PET-MAD relaxed 112 starts, which were made by docking it at random sites. It then tried 96 changes to the lowest. Another learned potential relaxed 144 more starts. DFT relaxed 4 of the proposed structures.", "known_errors": ["Against 9 binding energies of H, O and small molecules on Ru, Rh and Ir, derived from measurements, the mean absolute error was 0.33 eV (29% of the mean size) in rev-vdW-DF2, 0.49 (43%) in r²SCAN+rVV10, 0.33 (29%) in optB88-vdW and 0.29 (25%) in RPBE. In rev-vdW-DF2, all of them were too strong. RPBE's error is mostly that of NH₃ and two alkanes, which it binds too weakly or not at all. In rev-vdW-DF2, 7 differences between them of over 0.2 eV (0.61 on average) were 25% off, and 100% had the right sign. So rev-vdW-DF2 missed our pass mark (0.2 eV and 25%, with differences under 50% off and 85% right in sign). Trends between faces are barely tested. No measured case had a halogen, a precursor or a large ligand, or was on Mo or a compound.", "In all 26 whole reactions that were checked against tabulated enthalpies (of metal halides, carbonyls and RuO₄), all four methods put the way from the gaseous precursor to the film too far uphill, by a mean 1.6 to 1.9 eV a molecule (47% to 57% of the mean size). Their spread doesn't show this error, and how it's shared among the steps is unknown.", "A random 75 early fragments were searched again, about three times as hard and from another seed. In rev-vdW-DF2 that found a state over 0.1 eV lower (3% of a mean formation energy) in 6 of them, by at most 0.8 eV. The larger ones among them had had about 50 to 65 starts on PET-MAD, where later ones have 112."], "first_starts_that_became_something_else_on_PET-MAD": {"Al(CH3CNCH3)(N(CH3)2)(CH3N)*": 2}, "formation_energy_eV": {"reaction": "Al(solid) + 6 CH4(g) + 3 NH3(g) → Al(N(CH3)2)(Me-amd)* + 9 H2(g)", "rev-vdW-DF2": 3.45, "r²SCAN+rVV10": 4.06, "optB88-vdW": 3.07, "RPBE": 6.71, "range": "3.64 eV, 84% of their mean size (0.99 eV without RPBE)", "signs": "agree"}, "in_rev-vdW-DF2": {"bonded": "Al to 3 Al and 1 Cu; N to 1 Al; C to 1 Al; N to 2 Al", "bonds_to_the_slab_Å": {"Al1–Al(s)": [2.54, 2.77, 2.99], "Al1–Cu(s)": [2.54], "N6–Al(s)": [2.05], "C16–Al(s)": [2.1], "N21–Al(s)": [1.96, 2.02]}, "own_bonds_Å": {"Al1–N6": 1.95, "C2–N6": 1.48, "N6–C7": 1.48, "Al1–N15": 1.82, "C11–N15": 1.46, "N15–C16": 1.45, "C16–C17": 1.53, "C16–N21": 1.55, "N21–C22": 1.48}, "bader_charge_e": "not given, as its basins were doubtful", "work_function_eV": {"clean": 4.06, "with_it": 3.52}, "d_band_centre_of_the_bonded_atoms_when_clean_eV": -3.83, "largest_move_of_a_slab_atom_Å": 0.34, "poses_and_their_eV_above_it_on_the_structures_mesh": [["Al to 4 Al and 1 Cu; N to 1 Al (×3); C to 1 Al", -0.01], ["Al to 3 Al and 1 Cu; N to 1 Al; C to 1 Al; N to 2 Al", 0.0], ["Al to 4 Al and 1 Cu; N to 1 Al (×3); C to 1 Al", 0.06], ["Al to 4 Al and 1 Cu; N to 1 Al (×2)", 0.14]], "structure_Å": "Al1 0.00 0.00 1.68; C2 2.15 1.42 3.01; H3 1.83 1.29 4.06; H4 3.23 1.65 3.00; H5 1.62 2.29 2.59; N6 1.86 0.20 2.22; C7 2.54 -0.94 2.89; H8 2.25 -0.98 3.96; H9 2.25 -1.89 2.42; H10 3.64 -0.83 2.83; C11 -1.08 1.06 4.16; H12 -0.20 0.51 4.52; H13 -1.04 2.08 4.59; H14 -1.96 0.55 4.59; N15 -1.08 1.04 2.70; C16 -2.19 1.63 1.96; C17 -3.47 1.74 2.79; H18 -3.80 0.74 3.11; H19 -4.28 2.19 2.20; H20 -3.35 2.35 3.71; N21 -1.78 3.01 1.40; C22 -1.41 3.97 2.47; H23 -0.53 3.60 3.02; H24 -2.24 4.14 3.17; H25 -1.15 4.95 2.03; Cu(s) -0.14 0.44 -0.83; Al(s) 2.33 0.50 0.25; Al(s) -0.23 -2.05 0.19; Al(s) -2.58 0.49 0.25; Al(s) -3.06 3.62 0.03; Al(s) -0.34 2.72 0.01"}, "run_times": ["a search for a fragment's poses with the learned potential PET-MAD (135 atoms): 1,021 s on 16 vCPUs (AMD EPYC).", "relaxations with a learned potential, and not DFT (135 atoms): 27 s on one shared H100.", "rev-vdW-DF2 relaxation of a slab, 5 runs (110 to 135 atoms): 31 to 662 s each on 16 vCPUs (AMD EPYC, Intel Xeon).", "rev-vdW-DF2 single point on a slab, with a search for lower electronic states, 4 runs (110 to 135 atoms): 31 to 330 s each on 16 vCPUs (AMD EPYC).", "r²SCAN+rVV10 single point on a slab, with a search for lower electronic states, 2 runs (110 to 135 atoms): 165 to 472 s each on 16 vCPUs (AMD EPYC, Intel Xeon).", "optB88-vdW single point on a slab, with a search for lower electronic states, 2 runs (110 to 135 atoms): 66 to 98 s each on 16 vCPUs (AMD EPYC).", "RPBE single point on a slab, with a search for lower electronic states, 2 runs (110 to 135 atoms): 41 to 83 s each on 16 vCPUs (AMD EPYC).", "rev-vdW-DF2 force constants of an adsorbate by finite differences in the DFT code, 5 runs (135 atoms): 622 to 1,343 s each on 16 vCPUs (AMD EPYC, Intel Xeon)."]}